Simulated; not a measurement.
{"title": "GeH₄(g) + H* → GeH₃* + H₂(g), at a surface Ge atom next to Si on H-covered Si(001)-2×1", "sort": "exchange with a surface group", "process": "epitaxy on Si from the vapour, or its doping, pretreatment or contamination", "equation": "GeH₄(g) + H* → GeH₃* + H₂(g)", "surface": "H-covered Si(001)-2×1: rows of dimers, eight to a cell. Each dangling bond bears H. The site is the two atoms of one dimer (Ge and Si), which each bear H. The step takes place at the first of those two atoms. In the equation, * marks a group on the surface.", "molecules": ["germane"], "series": [{"series": "exchange with a surface group, as the reaction changes (crystal: Si; face: (001)-2×1; cover of the other sites: H; at a surface Ge atom next to Si)", "what_changes": "the reaction", "here": "GeH₄(g) + H* → GeH₃* + H₂(g)"}, {"series": "exchange with a surface group, as the site's atoms change (reaction: GeH₄(g) + H* → GeH₃* + H₂(g); crystal: Si; face: (001)-2×1; cover of the other sites: H)", "what_changes": "the site's atoms", "here": "at a surface Ge atom next to Si"}], "method": {"slab": "The slab has 7 atomic layers, and was built at the bulk's r²SCAN+rVV10 lattice constants. Its lowest two layers are held, as is the underside's ending of H. The top's reconstruction and cover were chosen, and weren't tested against others. For this record DFT relaxed all but the 64 held atoms of the slab's 160 (GeSi₁₁₁H₄₈), in a periodic cell of 15.37 by 15.37 Å at 90° (2.36 nm²) that is 27.5 Å high.", "dft": "Plane-wave PAW DFT in our DFT code, with a cutoff of 510 eV (around which the plane waves fade out), the single k-point (0.25, 0.25), Gaussian smearing of 0.02 eV and a dipole correction. Each gas is one molecule in a box, at the same cutoff. Structures were converged on r²SCAN+rVV10's own forces, to 0.03 eV/Å unless a doubt says otherwise, by our optimiser, in which a learned potential only chooses the next point. Each energy is then a single point with a search for lower electronic states, magnetic ones included. The values in HSE06-D3(BJ), rev-vdW-DF2, RPBE and ωB97M-V are such single points on r²SCAN+rVV10's structures, and not those methods' own minima or saddles. RPBE has no dispersion term, so can put a state that dispersion binds, as it does a large adsorbed molecule, far too high.", "search": "Paths were searched with the potential PET-MAD (PET-MAD-S 1.6, learned from r²SCAN without spin), with D3(BJ) added. From 2 choices of reacting atoms it relaxed 112 poses with the bonds half made, tried to climb from 16 of them to saddles, and drove the bonds from 10 other starts, and found 7 paths, repeats included. The choices were of these sorts: the two bonds swap partners; the molecule's Ge atom gives one of its own H atoms to the leaving group, and takes the surface's. 4 of the lowest paths were then tried in DFT. The record gives one that runs downhill from the gas if there is one, and otherwise the lowest, preferring those without side reactions. Each saddle has a negative curvature in DFT, and was followed down on both sides. A lower path, or another reaction altogether, may exist. Any barrier between the gas and the path's start wasn't searched for in DFT.", "clusters": "A value “on a cluster” is the slab's in ωB97M-V, plus the named method's less ωB97M-V's on H14Ge2Si3, which is cut from each structure around the reacting atoms, with H on its 8 cut bonds. A gas is its own cluster. Those runs are our DFT code's, all-electron and scalar-relativistic, with the functionals in x2c-TZVPPall with added diffuse functions, and with no counterpoise correction. CCSD(T) is on restricted Hartree–Fock orbitals, with a frozen core and frozen natural orbitals, in x2c-TZVPPall, and MP2 adds the step to x2c-QZVPPall with diffuse functions, without extrapolating. Whatever the cluster leaves out, such as most of a molecule's binding by dispersion, stays the hybrid's. As a test of the cut, the change from r²SCAN+rVV10 to ωB97M-V in the barrier differs by 0.01 eV between cluster and slab, or 0% of that value.", "zero_point_terms": "They are harmonic, from the vibrations of 11 atoms at and around the reacting bonds, with all the others held. Each is for r²SCAN+rVV10's own states, and needn't suit a method whose value is between others.", "warnings": "The optimiser's points go through the program's interface for dynamics, which can warn of a trajectory's energy whenever the search jumps to an unrelated structure. A real change of electronic state at a given structure shows against its single point, and is then listed as a doubt."}, "known_errors": ["This sort of step hasn't been checked against measurements. Where 17 of our saddles' energies from the gas were set against experiments, mostly for small molecules on silicon and metals, r²SCAN+rVV10 was off by 0.38 eV on average (70% of their mean size), and too low in 16. On the same structures the error was 0.30 eV (55%) in rev-vdW-DF2, 0.28 eV (51%) in RPBE.", "In 94 random steps of this kind, a second search with two to four times the tries found a path more than 0.1 eV lower, or one with no barrier, in 6, where barriers averaged 1.0 eV. Six slower ones hadn't ended, and neither search can find a mechanism that wasn't among its routes.", "On our structures, mostly of non-metals, VASP's single points repeated 133 of r²SCAN+rVV10's barriers to 0.008 eV on average (1% of their mean size), and 159 reaction energies to 0.012 eV (1%). A finer k-mesh moved such values by under 0.01 eV on average (under 1%), and by 0.17 eV at most.", "Energies are electronic ones, extrapolated to no smearing, with no zero-point, thermal or entropy terms and no spin–orbit coupling. They hold for this slab and coverage, and the slab's size wasn't varied for this case."], "reacting_bonds": {"site_and_mechanism": "the molecule's Ge atom gives one of its own H atoms to the leaving group, and takes the surface's", "bonds_to_form": ["Ge161–Ge11", "Ge161–H159", "H163–H162"], "bonds_to_break": ["Ge161–H162", "Ge161–H163", "Ge11–H159"]}, "outcome": "Three saddles were found on the path.", "values": [{"quantity": "barrier", "definition": "The energy of saddle 1 less that of the path's start. It's the path's largest rise from a minimum to a later saddle.", "eV": {"r²SCAN+rVV10": 2.08, "CCSD(T) on a cluster": 2.24, "HSE06-D3(BJ)": 2.16, "rev-vdW-DF2": 1.94, "RPBE": 1.99, "ωB97M-V": 2.26}, "agreement": "The slab's 4 methods with dispersion span 0.32 eV, or 15% of r²SCAN+rVV10's value.", "zero_point_term_to_add_eV": {"r²SCAN+rVV10": -0.12}}, {"quantity": "saddle's energy from the gas", "definition": "The energy of saddle 1 less that of the reactants apart. It's negative where the saddle lies below the gas's level.", "eV": {"r²SCAN+rVV10": 1.89, "CCSD(T) on a cluster": 1.97, "HSE06-D3(BJ)": 1.86, "rev-vdW-DF2": 1.75, "RPBE": 2.17, "ωB97M-V": 2.0}, "agreement": "The slab's 4 methods with dispersion agree on the sign, and span 0.25 eV, or 13% of r²SCAN+rVV10's value. RPBE, without dispersion, has the same sign as r²SCAN+rVV10.", "zero_point_term_to_add_eV": {"r²SCAN+rVV10": -0.09}}, {"quantity": "reverse barrier", "definition": "The energy of saddle 1 less that of the path's end. It's the largest such rise on the way back from the path's end.", "eV": {"r²SCAN+rVV10": 2.33, "CCSD(T) on a cluster": 2.44, "HSE06-D3(BJ)": 2.43, "rev-vdW-DF2": 2.25, "RPBE": 2.4, "ωB97M-V": 2.42}, "agreement": "The slab's 4 methods with dispersion span 0.18 eV, or 8% of r²SCAN+rVV10's value.", "zero_point_term_to_add_eV": {"r²SCAN+rVV10": -0.02}}, {"quantity": "largest rise", "definition": "Each method's own largest rise from one state to a later one, between the reactants and the products, among the states that it calculated. In r²SCAN+rVV10 it's from the path's start to saddle 1.", "eV": {"r²SCAN+rVV10": 2.08, "CCSD(T) on a cluster": 2.24, "HSE06-D3(BJ)": 2.16, "rev-vdW-DF2": 1.94, "RPBE": 2.17, "ωB97M-V": 2.26}, "agreement": "The slab's 4 methods with dispersion span 0.32 eV, or 15% of r²SCAN+rVV10's value.", "zero_point_term_to_add_eV": {"r²SCAN+rVV10": -0.12}}, {"quantity": "adsorption energy", "definition": "The energy of the path's start less that of the reactants apart. It's negative where the gas binds, before it reacts. Only places near the reacting sites were searched.", "eV": {"r²SCAN+rVV10": -0.19, "CCSD(T) on a cluster": -0.26, "HSE06-D3(BJ)": -0.3, "rev-vdW-DF2": -0.19, "RPBE": 0.18, "ωB97M-V": -0.27}, "agreement": "The slab's 4 methods with dispersion agree on the sign, and span 0.11 eV, or 58% of r²SCAN+rVV10's value. RPBE, without dispersion, has the opposite sign to r²SCAN+rVV10.", "zero_point_term_to_add_eV": {"r²SCAN+rVV10": 0.03}}, {"quantity": "reaction energy", "definition": "The energy of the products apart less that of the reactants apart. It's negative where the step releases energy. The surface after was relaxed from this path's end, and may not be in its lowest form.", "eV": {"r²SCAN+rVV10": -0.42, "CCSD(T) on a cluster": -0.44, "HSE06-D3(BJ)": -0.53, "rev-vdW-DF2": -0.48, "RPBE": -0.22, "ωB97M-V": -0.39}, "agreement": "The slab's 4 methods with dispersion agree on the sign, and span 0.14 eV, or 33% of r²SCAN+rVV10's value. RPBE, without dispersion, has the same sign as r²SCAN+rVV10.", "zero_point_term_to_add_eV": {"r²SCAN+rVV10": -0.1}}, {"quantity": "reaction energy before anything leaves", "definition": "The energy of the path's end less that of the reactants apart.", "eV": {"r²SCAN+rVV10": -0.44, "CCSD(T) on a cluster": -0.47, "HSE06-D3(BJ)": -0.57, "rev-vdW-DF2": -0.51, "RPBE": -0.23, "ωB97M-V": -0.42}, "agreement": "The slab's 4 methods with dispersion agree on the sign, and span 0.15 eV, or 34% of r²SCAN+rVV10's value. RPBE, without dispersion, has the same sign as r²SCAN+rVV10.", "zero_point_term_to_add_eV": {"r²SCAN+rVV10": -0.07}}, {"quantity": "desorption energy of what leaves", "definition": "The energy of the products apart less that of the path's end. It includes the surface's relaxation afterwards, and no barrier to it was searched for.", "eV": {"r²SCAN+rVV10": 0.02, "CCSD(T) on a cluster": 0.03, "HSE06-D3(BJ)": 0.04, "rev-vdW-DF2": 0.03, "RPBE": 0.0, "ωB97M-V": 0.03}, "agreement": "The slab's 4 methods with dispersion agree on the sign, and span 0.02 eV.", "zero_point_term_to_add_eV": {"r²SCAN+rVV10": -0.03}}], "rate_constants": {"about": "log₁₀ of rates in s⁻¹ over one saddle at one site, by harmonic transition-state theory. Each takes its method's energies, and r²SCAN+rVV10's quantum vibrations of the atoms that the zero-point terms cover, with those under 50 cm⁻¹ raised to that. The spread is that of the methods with dispersion. It isn't the whole error, since tunnelling, other paths, anharmonic motion and the other atoms' entropy are left out. None is given where a barrier is too low for the theory, or from a molecule that the method binds by under 3kT. They haven't been checked against measurements, and aren't rates of growth or etching.", "tables": [{"of": "From the gas over saddle 1. It's for a free site and an ideal gas at 1 Torr, and holds while adsorbed molecules mostly desorb again. None is given where they would mostly fill the site.", "rates": [{"celsius": 400, "log10_per_second": {"r²SCAN+rVV10": -9.4, "CCSD(T) on a cluster": -10.0, "HSE06-D3(BJ)": -9.1, "rev-vdW-DF2": -8.3, "RPBE": -11.5, "ωB97M-V": -10.1}, "spread_in_decades": 1.8}, {"celsius": 600, "log10_per_second": {"r²SCAN+rVV10": -6.0, "CCSD(T) on a cluster": -6.5, "HSE06-D3(BJ)": -5.8, "rev-vdW-DF2": -5.1, "RPBE": -7.6, "ωB97M-V": -6.6}, "spread_in_decades": 1.5}, {"celsius": 800, "log10_per_second": {"r²SCAN+rVV10": -3.8, "CCSD(T) on a cluster": -4.2, "HSE06-D3(BJ)": -3.7, "rev-vdW-DF2": -3.1, "RPBE": -5.2, "ωB97M-V": -4.3}, "spread_in_decades": 1.2}, {"celsius": 1000, "log10_per_second": {"r²SCAN+rVV10": -2.3, "CCSD(T) on a cluster": -2.7, "HSE06-D3(BJ)": -2.2, "rev-vdW-DF2": -1.7, "RPBE": -3.4, "ωB97M-V": -2.7}, "spread_in_decades": 1.0}]}, {"of": "From the path's start over saddle 1. The molecule can desorb instead, so this doesn't rank gases by how readily they react.", "rates": [{"celsius": 400, "log10_per_second": {"r²SCAN+rVV10": null, "CCSD(T) on a cluster": -2.6, "HSE06-D3(BJ)": -2.0, "rev-vdW-DF2": null, "RPBE": null, "ωB97M-V": -2.8}}, {"celsius": 600, "log10_per_second": {"r²SCAN+rVV10": null, "CCSD(T) on a cluster": 1.1, "HSE06-D3(BJ)": 1.6, "rev-vdW-DF2": null, "RPBE": null, "ωB97M-V": 1.0}}]}]}, "notes": ["Where two minima follow each other on the path, the saddle between them wasn't located. They can differ in conformation or in bonding."], "states": {"about": "All of these are r²SCAN+rVV10's, unless a key names another method. An atom's number is its place in the cell, and a bonded neighbour is any atom within about 1.3 times the sum of the covalent radii, which at a saddle can be a mere contact. Energies count from the surface before the step, with any arriving gas far away. An imaginary wavenumber is from DFT's curvature along a direction that the optimiser's model gave, so its size is a lower limit. Stiff vibrations are the harmonic ones above 1300 cm⁻¹, of the atoms around the reacting bonds alone. Bader's charges are left out where their basins were doubtful, and on a slab with covalent bonds between like atoms, where their signs can mislead. Löwdin's are on another scale, and are too positive by the electrons that their orbitals miss, as their mean shows. A slab's gap and edges are those of the whole thin slab at its k-points, surface states and underside included, so they aren't the material's own. Those points omit Γ, so they can overstate even the slab's gap, and serve only to compare states. Where a molecule has no bound empty level, its LUMO is a state of its box. The dipole is the whole cell's, and is positive where its positive end is on top.", "in_order": [{"state": "the surface before the step", "is": "a minimum", "lengths_Å": {"Ge11–H159": 1.54}, "stiff_vibrations_per_cm": [2064, 2160], "bonded_neighbours_Å": {"Ge11": "H159 1.54, Si23 2.39, Si27 2.39, Si12 2.45", "H159": "Ge11 1.54"}, "loewdin_charges_e": {"Ge11": 0.03, "H159": -0.01, "mean of all atoms": 0.04}, "gap_eV": {"r²SCAN+rVV10": 1.98, "HSE06-D3(BJ)": 2.44}, "band_edges_from_the_vacuum_eV": {"r²SCAN+rVV10": {"highest_filled": -5.37, "lowest_empty": -3.39}, "HSE06-D3(BJ)": {"highest_filled": -5.62, "lowest_empty": -3.18}}, "dipole_e_Å": 0.21}, {"state": "the arriving gas", "is": "a molecule of GeH₄", "lengths_Å": {"H163–H162": 2.48, "Ge161–H162": 1.52, "Ge161–H163": 1.52}, "stiff_vibrations_per_cm": [2165, 2175, 2176, 2176], "bonded_neighbours_Å": {"Ge161": "H162 1.52, H165 1.52, H164 1.52, H163 1.52", "H162": "Ge161 1.52", "H163": "Ge161 1.52"}, "loewdin_charges_e": {"Ge161": 0.39, "H162": -0.04, "H163": -0.04, "mean of all atoms": 0.04}, "homo_lumo_gap_eV": {"r²SCAN+rVV10": 8.5, "HSE06-D3(BJ)": 8.66}}, {"state": "the path's start", "is": "a minimum", "energy_eV": -0.19, "lengths_Å": {"Ge161–Ge11": 4.27, "Ge161–H159": 3.08, "H163–H162": 2.48, "Ge161–H162": 1.52, "Ge161–H163": 1.52, "Ge11–H159": 1.53}, "stiff_vibrations_per_cm": [2070, 2143, 2159, 2160, 2169, 2172], "bonded_neighbours_Å": {"Ge11": "H159 1.53, Si27 2.39, Si23 2.39, Si12 2.44", "H159": "Ge11 1.53", "Ge161": "H163 1.52, H162 1.52, H164 1.52, H165 1.52", "H162": "Ge161 1.52", "H163": "Ge161 1.52"}, "loewdin_charges_e": {"Ge11": 0.03, "H159": -0.02, "Ge161": 0.36, "H162": -0.04, "H163": -0.04, "mean of all atoms": 0.04}, "gap_eV": {"r²SCAN+rVV10": 1.98, "HSE06-D3(BJ)": 2.44}, "dipole_e_Å": 0.22}, {"state": "saddle 1", "is": "a saddle", "energy_eV": 1.89, "lengths_Å": {"Ge161–Ge11": 4.41, "Ge161–H159": 3.34, "H163–H162": 1.27, "Ge161–H162": 1.56, "Ge161–H163": 1.7, "Ge11–H159": 1.53}, "angles_deg": {"H162–Ge161–Ge11": 125, "H163–Ge161–Ge11": 80, "H159–Ge11–Ge161": 38, "H162–Ge161–H159": 114, "H163–Ge161–H159": 68, "Ge11–H159–Ge161": 126, "Ge161–H162–H163": 73, "Ge161–H163–H162": 61}, "imaginary_wavenumber_per_cm": 1135, "stiff_vibrations_per_cm": [1589, 2059, 2081, 2099, 2132, 2159], "bonded_neighbours_Å": {"Ge11": "H159 1.53, Si27 2.39, Si23 2.40, Si12 2.44", "H159": "Ge11 1.53", "Ge161": "H164 1.53, H165 1.53, H162 1.56, H163 1.70", "H162": "Ge161 1.56", "H163": "Ge161 1.70"}, "loewdin_charges_e": {"Ge11": 0.03, "H159": -0.01, "Ge161": 0.05, "H162": 0.09, "H163": 0.08, "mean of all atoms": 0.04}, "gap_eV": {"r²SCAN+rVV10": 1.98, "HSE06-D3(BJ)": 2.43}, "dipole_e_Å": 0.24}, {"state": "intermediate 1", "is": "a minimum", "energy_eV": 0.91, "lengths_Å": {"Ge161–Ge11": 4.82, "Ge161–H159": 4.19, "H163–H162": 0.74, "Ge161–H162": 4.87, "Ge161–H163": 4.67, "Ge11–H159": 1.54}, "other_bonds_since_the_reactants": "H151–Ge161 formed"}, {"state": "saddle 2", "is": "a saddle", "energy_eV": 1.33, "lengths_Å": {"Ge161–Ge11": 4.22, "Ge161–H159": 3.12, "H163–H162": 0.78, "Ge161–H162": 1.94, "Ge161–H163": 2.03, "Ge11–H159": 1.54}, "angles_deg": {"H162–Ge161–Ge11": 136, "H163–Ge161–Ge11": 114, "H159–Ge11–Ge161": 36, "H162–Ge161–H159": 133, "H163–Ge161–H159": 111, "Ge11–H159–Ge161": 127, "Ge161–H162–H163": 85, "Ge161–H163–H162": 72}, "imaginary_wavenumber_per_cm": 35, "stiff_vibrations_per_cm": [1893, 1916, 2057, 2158, 3709], "bonded_neighbours_Å": {"Ge11": "H159 1.54, Si23 2.39, Si27 2.40, Si12 2.44", "H159": "Ge11 1.54", "Ge161": "H164 1.58, H165 1.58, H162 1.94", "H162": "H163 0.78, Ge161 1.94", "H163": "H162 0.78"}, "loewdin_charges_e": {"Ge11": 0.03, "H159": -0.02, "Ge161": 0.1, "H162": 0.1, "H163": 0.14, "mean of all atoms": 0.04}, "gap_eV": {"r²SCAN+rVV10": 1.98, "HSE06-D3(BJ)": 2.43}, "dipole_e_Å": 0.25}, {"state": "intermediate 2", "is": "a minimum", "energy_eV": 0.87, "lengths_Å": {"Ge161–Ge11": 3.01, "Ge161–H159": 1.79, "H163–H162": 0.74, "Ge161–H162": 4.7, "Ge161–H163": 4.91, "Ge11–H159": 1.67}}, {"state": "intermediate 3", "is": "a minimum", "energy_eV": 0.97, "lengths_Å": {"Ge161–Ge11": 2.89, "Ge161–H159": 1.67, "H163–H162": 0.74, "Ge161–H162": 3.37, "Ge161–H163": 3.96, "Ge11–H159": 1.76}}, {"state": "saddle 3", "is": "a saddle", "energy_eV": 0.99, "lengths_Å": {"Ge161–Ge11": 2.75, "Ge161–H159": 1.6, "H163–H162": 0.74, "Ge161–H162": 3.74, "Ge161–H163": 4.39, "Ge11–H159": 2.0}, "angles_deg": {"H162–Ge161–Ge11": 140, "H163–Ge161–Ge11": 135, "H159–Ge11–Ge161": 35, "H162–Ge161–H159": 140, "H163–Ge161–H159": 141, "Ge11–H159–Ge161": 99, "Ge161–H162–H163": 148, "Ge161–H163–H162": 27}, "imaginary_wavenumber_per_cm": 139, "stiff_vibrations_per_cm": [1839, 1961, 1984, 2157, 4418], "bonded_neighbours_Å": {"Ge11": "Si27 2.40, Si23 2.40, Si12 2.45, Ge161 2.75", "H159": "Ge161 1.60", "Ge161": "H165 1.56, H164 1.56, H159 1.60, Ge11 2.75", "H162": "H163 0.74", "H163": "H162 0.74"}, "loewdin_charges_e": {"Ge11": 0.12, "H159": -0.01, "Ge161": 0.07, "H162": 0.04, "H163": 0.04, "mean of all atoms": 0.04}, "gap_eV": {"r²SCAN+rVV10": 1.97, "HSE06-D3(BJ)": 2.43}, "dipole_e_Å": 0.11}, {"state": "the path's end", "is": "a minimum", "energy_eV": -0.44, "lengths_Å": {"Ge161–Ge11": 2.41, "Ge161–H159": 1.53, "H163–H162": 0.74, "Ge161–H162": 3.99, "Ge161–H163": 4.68, "Ge11–H159": 3.27}, "stiff_vibrations_per_cm": [2120, 2137, 2139, 2153, 4416], "bonded_neighbours_Å": {"Ge11": "Si23 2.40, Si27 2.40, Si12 2.45, Ge161 2.41", "H159": "Ge161 1.53", "Ge161": "H159 1.53, H164 1.53, H165 1.53, Ge11 2.41", "H162": "H163 0.74", "H163": "H162 0.74"}, "loewdin_charges_e": {"Ge11": -0.07, "H159": -0.03, "Ge161": 0.28, "H162": 0.04, "H163": 0.04, "mean of all atoms": 0.04}, "gap_eV": {"r²SCAN+rVV10": 1.98, "HSE06-D3(BJ)": 2.44}, "dipole_e_Å": 0.22}, {"state": "the surface after the step", "is": "a minimum", "lengths_Å": {"Ge161–Ge11": 2.41, "Ge161–H159": 1.53, "Ge11–H159": 3.27}, "stiff_vibrations_per_cm": [2120, 2137, 2138, 2153], "bonded_neighbours_Å": {"Ge11": "Si23 2.40, Si27 2.40, Si12 2.45, Ge161 2.41", "H159": "Ge161 1.53", "Ge161": "H159 1.53, H165 1.53, H164 1.53, Ge11 2.41"}, "loewdin_charges_e": {"Ge11": -0.07, "H159": -0.03, "Ge161": 0.28, "mean of all atoms": 0.04}, "gap_eV": {"r²SCAN+rVV10": 1.98, "HSE06-D3(BJ)": 2.44}, "band_edges_from_the_vacuum_eV": {"r²SCAN+rVV10": {"highest_filled": -5.36, "lowest_empty": -3.38}, "HSE06-D3(BJ)": {"highest_filled": -5.61, "lowest_empty": -3.18}}, "dipole_e_Å": 0.22}, {"state": "the leaving gas", "is": "a molecule of H₂", "lengths_Å": {"H163–H162": 0.74}, "stiff_vibrations_per_cm": [4431], "bonded_neighbours_Å": {"H162": "H163 0.74", "H163": "H162 0.74"}, "loewdin_charges_e": {"H162": 0.04, "H163": 0.04, "mean of all atoms": 0.04}, "homo_lumo_gap_eV": {"r²SCAN+rVV10": 10.91, "HSE06-D3(BJ)": 11.49}}]}, "structures": {"about": "Positions in Å of the reacting groups and the atoms that hold them, with the vacuum along +z. The slab is periodic in its plane, so two bonded atoms may be printed a cell apart. The minima and saddles are r²SCAN+rVV10's.", "the path's start": "Ge11 8.42 7.69 15.02; Si12 10.86 7.69 14.99; Si23 7.79 5.74 13.78; Si27 7.80 9.63 13.77; H159 7.89 7.71 16.47; Ge161 5.71 6.07 17.89; H162 4.40 5.53 18.45; H163 5.78 7.57 18.13; H164 6.89 5.39 18.56; H165 5.76 5.80 16.39", "saddle 1": "Ge11 8.41 7.70 15.03; Si12 10.86 7.69 14.99; Si23 7.79 5.75 13.78; Si27 7.80 9.63 13.76; H159 7.88 7.72 16.46; Ge161 5.95 5.37 17.85; H162 4.76 5.95 18.67; H163 5.39 6.94 18.19; H164 7.24 5.93 18.44; H165 5.78 5.84 16.40", "saddle 2": "Ge11 8.42 7.68 15.02; Si12 10.86 7.69 14.99; Si23 7.80 5.74 13.77; Si27 7.79 9.63 13.77; H159 7.88 7.68 16.46; Ge161 6.07 5.50 17.77; H162 4.20 5.46 18.29; H163 4.16 6.16 17.95; H164 6.10 7.06 18.04; H165 5.62 5.70 16.27", "saddle 3": "Ge11 8.41 7.68 15.01; Si12 10.86 7.69 14.99; Si23 7.79 5.73 13.75; Si27 7.78 9.64 13.76; H159 8.19 8.60 16.77; Ge161 7.40 7.46 17.56; H162 4.13 6.89 19.30; H163 3.45 6.60 19.27; H164 6.27 7.19 16.50; H165 8.36 6.26 17.23", "the path's end": "Ge11 8.40 7.69 15.03; Si12 10.84 7.69 14.99; Si23 7.80 5.75 13.76; Si27 7.79 9.63 13.76; H159 8.00 8.90 18.05; Ge161 7.55 7.65 17.29; H162 4.25 6.24 19.04; H163 3.56 5.97 19.09; H164 6.03 7.61 17.28; H165 8.07 6.41 18.02"}, "run_times": ["relaxations with the learned potential PET-MAD and D3(BJ) (160 atoms): 20 s on 8 vCPUs (Intel Xeon).", "search for the step's paths with the learned potential PET-MAD and D3(BJ) (165 atoms): 4,312 s on 16 vCPUs (AMD EPYC).", "r²SCAN+rVV10 relaxation in our DFT code, with the learned potential PET-MAD choosing the steps, 5 runs (160 to 165 atoms): 52 to 108 s each on 16 vCPUs (AMD EPYC).", "r²SCAN+rVV10 single point in our DFT code, with a search for lower electronic states, 13 runs (160 to 165 atoms): 114 to 216 s each on 16 vCPUs (AMD EPYC, Intel Xeon).", "r²SCAN+rVV10 relaxation of a molecule in our DFT code, with the learned potential PET-MAD choosing the steps, 2 runs (2 to 5 atoms): 12 to 18 s each on 8 vCPUs (AMD EPYC).", "r²SCAN+rVV10 single point of a molecule in our DFT code, with a search for lower electronic states, 2 runs (2 to 5 atoms): 13 to 19 s each on 8 vCPUs (AMD EPYC).", "r²SCAN+rVV10 search for saddles and their ends in our DFT code, with the learned potential PET-MAD choosing the steps (165 atoms): 3,934 s on 16 vCPUs (AMD EPYC).", "rev-vdW-DF2 single point of a molecule in our DFT code, with a search for lower electronic states, 2 runs (2 to 5 atoms): 11 to 14 s each on 8 vCPUs (AMD EPYC).", "RPBE single point of a molecule in our DFT code, with a search for lower electronic states, 2 runs (2 to 5 atoms): 6 to 7 s each on 8 vCPUs (AMD EPYC).", "HSE06-D3(BJ) single point of a molecule in our DFT code, with a search for lower electronic states, 2 runs (2 to 5 atoms): 13 to 16 s each on 8 vCPUs (AMD EPYC).", "ωB97M-V single point of a molecule in our DFT code, with a search for lower electronic states, 2 runs (2 to 5 atoms): 36 to 38 s each on 8 vCPUs (AMD EPYC, Intel Xeon).", "rev-vdW-DF2 single point in our DFT code, with a search for lower electronic states (160 atoms): 94 s on 16 vCPUs (AMD EPYC).", "RPBE single point in our DFT code, with a search for lower electronic states (160 atoms): 91 s on 16 vCPUs (AMD EPYC).", "HSE06-D3(BJ) single point in our DFT code, with a search for lower electronic states (160 atoms): 21 s on one H200.", "ωB97M-V single point in our DFT code, with a search for lower electronic states (160 atoms): 73 s on one H200.", "rev-vdW-DF2 single points on 6 structures in our DFT code, with a search for lower electronic states (165 atoms): 615 s on 16 vCPUs (AMD EPYC).", "RPBE single points on 6 structures in our DFT code, with a search for lower electronic states (165 atoms): 519 s on 16 vCPUs (AMD EPYC).", "HSE06-D3(BJ) single points on 6 structures in our DFT code, with a search for lower electronic states (165 atoms): 133 s on one H200.", "ωB97M-V single points on 6 structures in our DFT code, with a search for lower electronic states (165 atoms): 416 s on one H200.", "r²SCAN+rVV10 force constants by finite differences in our DFT code, 7 runs (160 to 165 atoms): 641 to 1,818 s each on 16 vCPUs (AMD EPYC, Intel Xeon).", "r²SCAN+rVV10 force constants by finite differences in our DFT code, 2 runs (2 to 5 atoms): 31 to 53 s each on 8 vCPUs (AMD EPYC).", "single points of a molecule or a capped cluster in HSE06-D3(BJ), ωB97M-V, r²SCAN+rVV10, in a triple-zeta basis, in our DFT code, 9 runs (2 to 19 atoms): 4 to 21 s each on 8 vCPUs (AMD EPYC, Intel Xeon).", "CCSD(T) of a molecule or a capped cluster in a triple-zeta basis, with MP2 in a quadruple-zeta one, in our DFT code, 3 runs (2 to 14 atoms): 5 to 48 s each on 8 vCPUs (AMD EPYC).", "CCSD(T) of a molecule or a capped cluster in a triple-zeta basis, with MP2 in a quadruple-zeta one, in our DFT code, 6 runs (17 to 19 atoms): 53 to 95 s each on 16 vCPUs (AMD EPYC)."]}